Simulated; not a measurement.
{"formula": "Cs8AuI3Br4", "space_group": "R-3m", "property": "orbital make-up of the electronic states", "method": {"name": "r²SCAN+rVV10, with Löwdin's projections of the states", "program": "our DFT code", "known_error": "In our tests on 61 crystals, our DFT code and VASP agreed within 0.05 eV on a centre and 1 point on a share nine times in ten, but another choice of orbitals often changes a share by 10 to 60% of itself, and typically moves a centre by 0.1 eV, or by 0.3 for an early metal's d and 0.7 for a metal's p."}, "notes": ["Our DFT code projects the states on free atoms' orbitals, made orthogonal by Löwdin's method, and our own script averages over energy, so counts and shares are approximate.", "A shell's centre is the mean energy of the middle 80% of its filled states, over all its element's atoms, and its marks are the means around their 10% and 90% points. Its count includes its share of the bonds, so a formally empty shell has one too.", "Energies are from the valence-band top, and states are counted down to −12 eV, or −17 for Cs 5p, I 5p and Br 4p. A shell may have gaps between its marks, so its centre is a mean and needn't be a level. Weight in a distant band can pull a mark far out, and the centre too.", "The shares of the highest filled and the lowest empty state are means over any states that are degenerate with them. Those within 0.3 eV can differ, since a flatter band nearby can outweigh that state.", "The empty d shell of Cs isn't projected on, so the other atoms' shares take in part of that weight.", "These states are calculated without spin–orbit coupling, which would split Au 5d, Br 4p, Cs 5p and I 5p.", "The remaining notes are on the crystal's structure and ground state.", "In our tests on compounds of Rh, Ir, Pd, Pt or Au with oxygen or a halogen, the gap in r²SCAN+rVV10 was typically 30 to 50% narrower than HSE06's, which may itself be too wide."], "caution": "Some of these results are doubtful; see the notes after them.", "values": {"filled_shells": {"Cs 5p": {"electrons_per_atom": 6.0, "centre_eV": -7.3, "lower_mark_eV": -7.4, "upper_mark_eV": -7.2}, "Au 5d": {"electrons_per_atom": 10.0, "centre_eV": -0.86, "lower_mark_eV": -0.9, "upper_mark_eV": -0.8}, "I 5p": {"electrons_per_atom": 5.8, "centre_eV": -0.81, "lower_mark_eV": -1.2, "upper_mark_eV": -0.7}, "Br 4p": {"electrons_per_atom": 5.8, "centre_eV": -1.34, "lower_mark_eV": -1.5, "upper_mark_eV": -1.0}}, "shares_within_0.3_eV_of_the_valence_band_top_percent": {"I 5p": 4, "Br 4p": 4, "the rest": 92}, "shares_within_0.3_eV_of_the_conduction_band_bottom_percent": {"I 5p": 1, "Br 4p": 1, "the rest": 98}, "shares_of_the_highest_filled_state_percent": {"Br 4p": 6, "I 5p": 5, "the rest": 90}, "shares_of_the_lowest_empty_state_percent": {"I 5p": 3, "the rest": 97}}, "structure": {"cell": {"a": 10.441, "c": 25.637}, "sites": [["Cs", "6c", 0, 0, 0.2438], ["Cs", "18h", 0.1628, 0.8372, 0.0873], ["Au", "3a", 0, 0, 0], ["I", "9e", 0.5, 0, 0], ["Br", "3b", 0, 0, 0.5], ["Br", "9d", 0.5, 0, 0.5]], "relaxed_in": "r²SCAN+rVV10", "starting_structure": "a calculated one from the Alexandria database"}, "ground_state": {"method": "r²SCAN+rVV10", "program": "our DFT code", "energy_above_hull_meV_per_atom": 56, "magnetic_order": "none"}, "notes_on_the_results": {"notes": ["The highest energy at which Cs 5p holds most of the states is −7.14 eV, and the next band begins 5.45 eV above that.", "The rest of the states lies in shells that aren't named, such as most elements' outer s, or in no orbital, as between the atoms. At the valence-band top and conduction-band bottom it is so large that the named shells are a poor description. Most metals' empty p shells aren't projected on, so their neighbours' counts and shares take in part of that weight."]}, "run_times": {"this_property": ["Our DFT code, r²SCAN+rVV10 single point with density of states (16 atoms, 3×3×3 k-mesh, 7×7×7 k-mesh for the density of states): 75 s on 16 vCPUs (Intel Xeon)."]}}